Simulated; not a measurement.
{"formula": "Au2Al", "space_group": "Cmc2_1", "property": "orbital make-up of the electronic states", "method": {"name": "r²SCAN, with Löwdin's projections of the states", "program": "our DFT code", "known_error": "In our tests on 61 crystals, our DFT code and VASP agreed within 0.05 eV on a centre and 1 point on a share nine times in ten, but another choice of orbitals often changes a share by 10 to 60% of itself, and typically moves a centre by 0.1 eV, or by 0.3 for an early metal's d and 0.7 for a metal's p."}, "notes": ["Our DFT code projects the states on free atoms' orbitals, made orthogonal by Löwdin's method, and our own script averages over energy, so counts and shares are approximate.", "A shell's centre is the mean energy of the middle 80% of its filled states, over all its element's atoms, and its marks are the means around their 10% and 90% points. Its count includes its share of the bonds, so a formally empty shell has one too.", "Energies are from the Fermi level, and states are counted down to −12 eV, or −17 for Al 3p. A shell may have gaps between its marks, so its centre is a mean and needn't be a level. Weight in a distant band can pull a mark far out, and the centre too.", "Densities of states are of both spins, and are converged to about 5%, except beside narrow peaks and in dips. Those at the Fermi level are averaged over about 0.1 eV, so beside a steep edge they take in its tail.", "These states are calculated without spin–orbit coupling, which would split Au 5d."], "caution": "Some of these results are doubtful; see the notes after them.", "values": {"filled_shells": {"Au 5d": {"electrons_per_atom": 9.6, "centre_eV": -5.48, "lower_mark_eV": -7.2, "upper_mark_eV": -3.7}, "Al 3p": {"electrons_per_atom": 2.5, "centre_eV": -4.64, "lower_mark_eV": -8.4, "upper_mark_eV": -1.0}}, "states_at_the_fermi_level_per_eV_per_atom": 0.18, "mean_states_per_eV_per_atom_in_ranges_from_the_fermi_level": {"−1.5 to 0 eV": 0.24, "−0.3 to 0 eV": 0.13, "0 to 0.3 eV": 0.2, "0 to 1.5 eV": 0.28}, "shares_at_the_fermi_level_percent": {"Al 3p": 38, "Au 5d": 21, "the rest": 42}, "states_at_the_fermi_level_per_eV_per_atom_of_its_element": {"Au 5d": 0.054, "Al 3p": 0.2}}, "structure": {"cell": {"a": 3.305, "b": 17.685, "c": 6.892}, "sites": [["Au", "4a", 0, 0.0352, 0], ["Au", "4a", 0, 0.1781, 0.3991], ["Au", "4a", 0, 0.3287, 0.5469], ["Au", "4a", 0, 0.4108, 0.1734], ["Al", "4a", 0, 0.2088, 0.7705], ["Al", "4a", 0, 0.4412, 0.8028]], "relaxed_in": "r²SCAN", "starting_structure": "a calculated one from the Alexandria database"}, "ground_state": {"method": "r²SCAN", "program": "our DFT code", "energy_above_hull_meV_per_atom": 4, "magnetic_order": "none"}, "notes_on_the_results": {"notes": ["Within 1.5 eV of the Fermi level the density of states, per eV and atom and averaged over about 0.1 eV, is highest (0.33) at the lower end of that range. Within 1.5 eV of the Fermi level it is lowest (0.13) at −0.20 eV.", "The rest of the states lies in shells that aren't named, such as most elements' outer s, or in no orbital, as between the atoms. At the Fermi level it is so large that the named shells are a poor description. Most metals' empty p shells aren't projected on, so their neighbours' counts and shares take in part of that weight."]}, "run_times": {"this_property": ["Our DFT code, r²SCAN single point with density of states (12 atoms, 605 k-points, 4,000-point k-mesh for the density of states): 3.6 min on 16 vCPUs (Intel Xeon)."]}}